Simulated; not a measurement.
{"formula": "LiWSbO6", "space_group": "Pbcn", "property": "electric field gradients and quadrupole couplings", "method": {"name": "r²SCAN", "program": "dft", "known_error": "In our tests on 74 crystals, 83 quadrupole couplings of various elements lay typically 10% from the measured ones, and within 25% four times in five, though small ones can be far off."}, "notes": ["The gradients are for atoms at rest. Vzz is the tensor's principal value of largest size. A coupling is the size of eQVzz/h, for the isotope's tabulated quadrupole moment Q (Stone, IAEA, INDC(NDS)-0833, 2021). A site's number counts its element's sites in the structure's order.", "Spin–orbit coupling is left out, which can move the gradients at and beside W and Sb. In our tests it moved some heavy elements' by next to nothing, and Bi's in Bi₂Se₃ by over half.", "We haven't compared a gradient at W with measurement, so the known error doesn't cover it.", "The remaining notes are on the crystal's structure and ground state.", "In a wide-gap oxide of Ti, V, Nb, Ta, Mo or W, the gap in r²SCAN is typically 0 to 15% below the measured edge of absorption, by our tests."], "caution": "Some of these results are doubtful; see the notes after them.", "values": {"sites": {"Li": {"Vzz_1e21_V_per_m2": -0.024, "asymmetry": 0.83, "isotope": "7Li", "quadrupole_coupling_size_MHz": 0.023, "highest_NQR_line_MHz": 0.013}, "W": {"Vzz_1e21_V_per_m2": 25.2, "asymmetry": 0.58}, "Sb": {"Vzz_1e21_V_per_m2": 5.54, "asymmetry": 0.87, "Vzz_axis": "at 76° to its shortest bond (to O)", "isotope": "121Sb", "quadrupole_coupling_size_MHz": 72.7, "highest_NQR_line_MHz": 19.6}, "O1": {"Vzz_1e21_V_per_m2": 7.35, "asymmetry": 0.97, "isotope": "17O", "quadrupole_coupling_size_MHz": 4.55, "highest_NQR_line_MHz": 1.21}, "O2": {"Vzz_1e21_V_per_m2": -11.0, "asymmetry": 0.95, "isotope": "17O", "quadrupole_coupling_size_MHz": 6.82, "highest_NQR_line_MHz": 1.82}, "O3": {"Vzz_1e21_V_per_m2": 1.44, "asymmetry": 0.5, "isotope": "17O", "quadrupole_coupling_size_MHz": 0.889, "highest_NQR_line_MHz": 0.255}}}, "structure": {"cell": {"a": 4.683, "b": 17.485, "c": 4.992}, "sites": [["Li", "4c", 0, 0.0492, 0.25], ["W", "4c", 0, 0.3987, 0.25], ["Sb", "4c", 0, 0.7184, 0.25], ["O", "8d", 0.2047, 0.3646, 0.5584], ["O", "8d", 0.2431, 0.2933, 0.0777], ["O", "8d", 0.2475, 0.0415, 0.6047]], "relaxed_in": "r²SCAN", "starting_structure": "a calculated one from the Materials Project"}, "ground_state": {"method": "r²SCAN", "program": "dft", "energy_above_hull_meV_per_atom": 0, "magnetic_order": "none"}, "notes_on_the_results": {"notes": ["By Löwdin's projections, Sb's p orbital along the axis of Vzz holds 0.58 electrons, and the two across it 0.58 each on average. These counts move charge from anions to cations, so they compare only between sites with like neighbours, and to about 0.03 electron. In our tests an imbalance of under 0.2 electron followed the gradient poorly.", "Where the asymmetry is near 1, Vzz's sign and axis say little."]}, "run_times": {"this_property": ["r²SCAN single point with electric field gradients (36 atoms, 112 k-points): 13 s on 16 vCPUs (AMD EPYC).", "r²SCAN single point (36 atoms, 112 k-points): 20 s on 16 vCPUs (AMD EPYC).", "Together these used 8.8 vCPU-minutes."]}}